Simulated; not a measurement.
{"formula": "Y6RhTe2", "space_group": "Pnma", "property": "orbital make-up of the electronic states", "method": {"name": "r²SCAN+rVV10, with Löwdin's projections of the states", "program": "our DFT code", "known_error": "In our tests on 61 crystals, our DFT code and VASP agreed within 0.05 eV on a centre and 1 point on a share nine times in ten, but another choice of orbitals often changes a share by 10 to 60% of itself, and typically moves a centre by 0.1 eV, or by 0.3 for an early metal's d and 0.7 for a metal's p."}, "notes": ["Our DFT code projects the states on free atoms' orbitals, made orthogonal by Löwdin's method, and our own script averages over energy, so counts and shares are approximate.", "A shell's centre is the mean energy of the middle 80% of its filled states, over all its element's atoms, and its marks are the means around their 10% and 90% points. Its count includes its share of the bonds, so a formally empty shell has one too.", "Energies are from the Fermi level, and states are counted down to −12 eV, or −17 for Y 4d, Te 5s and Te 5p. A shell may have gaps between its marks, so its centre is a mean and needn't be a level. Weight in a distant band can pull a mark far out, and the centre too.", "Densities of states are of both spins, and are converged to about 5%, except beside narrow peaks and in dips. Those at the Fermi level are averaged over about 0.1 eV, so beside a steep edge they take in its tail.", "The rest of the states lies in shells that aren't named, such as most elements' outer s, or in no orbital, as between the atoms. Most metals' empty p shells aren't projected on, so their neighbours' counts and shares take in part of that weight.", "The d shell of Y is wide enough to take in part of the neighbours' states, so its weight in the filled states and at the Fermi level can be too high.", "These states are calculated without spin–orbit coupling, which would split Te 5p."], "caution": "The crystal's structure or ground state is in some doubt; see the notes after the results.", "values": {"filled_shells": {"Y 4d": {"electrons_per_atom": 2.1, "centre_eV": -1.69, "lower_mark_eV": -5.1, "upper_mark_eV": -0.3}, "Rh 4d": {"electrons_per_atom": 8.4, "centre_eV": -2.53, "lower_mark_eV": -2.9, "upper_mark_eV": -1.9}, "Te 5s": {"electrons_per_atom": 1.6, "centre_eV": -12.41, "lower_mark_eV": -12.8, "upper_mark_eV": -11.5}, "Te 5p": {"electrons_per_atom": 4.5, "centre_eV": -4.16, "lower_mark_eV": -5.3, "upper_mark_eV": -2.5}}, "states_at_the_fermi_level_per_eV_per_atom": 0.53, "mean_states_per_eV_per_atom_in_ranges_from_the_fermi_level": {"−1.5 to 0 eV": 0.73, "−0.3 to 0 eV": 0.65, "0 to 0.3 eV": 0.74, "0 to 1.5 eV": 0.87}, "shares_at_the_fermi_level_percent": {"Y 4d": 81, "Rh 4d": 3, "Te 5p": 2, "the rest": 13}, "states_at_the_fermi_level_per_eV_per_atom_of_its_element": {"Y 4d": 0.65, "Rh 4d": 0.17, "Te 5s": 0.008, "Te 5p": 0.044}}, "structure": {"cell": {"a": 21.718, "b": 4.01, "c": 11.499}, "sites": [["Y", "4c", 0.0045, 0.25, 0.1161], ["Y", "4c", 0.1096, 0.25, 0.8023], ["Y", "4c", 0.1525, 0.25, 0.5266], ["Y", "4c", 0.2645, 0.25, 0.2379], ["Y", "4c", 0.3569, 0.25, 0.5602], ["Y", "4c", 0.4766, 0.25, 0.8814], ["Rh", "4c", 0.4271, 0.25, 0.1333], ["Te", "4c", 0.1247, 0.25, 0.2634], ["Te", "4c", 0.2383, 0.25, 0.9545]], "relaxed_in": "r²SCAN+rVV10", "starting_structure": "a calculated one from the Materials Project"}, "ground_state": {"method": "r²SCAN+rVV10", "program": "our DFT code", "energy_above_hull_meV_per_atom": 4, "magnetic_order": "ferromagnetic", "kind_of_order_is_decided_in_this_method": false}, "notes_on_the_results": {"notes": ["Within 1.5 eV of the Fermi level the density of states, per eV and atom and averaged over about 0.1 eV, is highest (1.15) at +1.45 eV. Within 1.5 eV of the Fermi level it is lowest (0.33) at the lower end of that range.", "The remaining notes are on the crystal's structure and ground state.", "Learned potentials relaxed some other structures of this formula and put them higher, and DFT didn't calculate them, so one may still be lower.", "The magnetic order is undecided, since a rougher run with opposed spins, which are slight within the atomic spheres, ended near or below parallel spins and wasn't followed up. DFT often gives a metal weak moments that the real one lacks, so this one's may not be real."]}, "run_times": {"this_property": ["Our DFT code, r²SCAN+rVV10 single point with density of states, 4 runs (36 atoms, 288-point k-mesh for the density of states, spin-polarised): from 16 min (81 k-points) to 37 min (195 k-points) on 16 vCPUs (AMD EPYC), summing to 97 min."]}}